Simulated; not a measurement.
{"formula": "LiUSiO5", "space_group": "C2/c", "property": "magnetic ordering temperature, exchange couplings and magnons", "method": {"name": "r²SCAN+U (U = 1 eV on uranium) fit to collinear orders' energies, with a classical Monte Carlo", "program": "The DFT code and UppASD 6.0.2", "known_error": "Our tests had too few crystals with such spins to give its error."}, "notes": ["These values belong to the calculated collinear order, which may well not be the real one, and another order would have others.", "The couplings are from the energies of collinear orders, with the relaxed crystal held. 16 runs were made, in cells of up to 32 atoms. The k-meshes have 24 to 45 points.", "The Curie–Weiss temperature is much rougher than an ordering temperature, and can have the wrong sign where couplings compete.", "With the same couplings, quantum spins S would have mean-field and Curie–Weiss temperatures (S + 1)/S times as large as these classical ones.", "With a U the couplings and magnons may still be too strong. Classical spins order too low, which can hide that in the temperature.", "The remaining notes are on the crystal's structure and ground state.", "The ground state's moments on uranium are the spins alone, without the orbital moments that spin–orbit coupling brings. The real moments on uranium, and their order, may be quite different, or they may vanish.", "In our tests on UO₂, CeO₂ and CeF₃, the gap in r²SCAN+U was about 1 to 3 eV too narrow (against the measured gaps in Chen and Kaltsoyannis, J. Phys. Chem. C 126, 11426, 2022; Lukens et al., Chemical Science, 2023; and Itoh et al., Journal of Luminescence, 2009).", "With spin–orbit coupling a gap in r²SCAN+U is usually too narrow, so it needn't be nearer the real one than the gap without.", "r²SCAN+U can choose the wrong magnetic order, or give one to a crystal that really has none."], "caution": "Some of these results are doubtful; see the notes after them.", "structure": {"cell": {"a": 7.905, "b": 8.236, "c": 7.916, "beta": 119.57}, "sites": [["Li", "4e", 0, 0.3262, 0.25], ["U", "4a", 0, 0, 0], ["Si", "4e", 0, 0.6378, 0.25], ["O", "4e", 0, 0.0934, 0.25], ["O", "8f", 0.0102, 0.2483, 0.587], ["O", "8f", 0.1833, 0.4884, 0.8475]], "relaxed_in": "r²SCAN+U (U = 1 eV on uranium)", "starting_structure": "a calculated one from the Alexandria database"}, "values": {"neel_temperature_K": null}, "ground_state": {"method": "r²SCAN+U", "program": "dft", "energy_above_hull_meV_per_atom": 17, "magnetic_order": "antiferromagnetic"}, "notes_on_the_results": {"notes": ["Because of the f moments of U, none of the figures below is given as a value.", "They are fitted to E = −Σ J e·e over pairs of unit vectors, so a positive J favours parallel spins. There are 7 couplings, out to 7.9 Å, which take in those of longer bonds. The fit misses the energies by 0.00 meV per spin, where those energies span 3.8 meV per spin. The spins are U 1.0 μB, by the orders' net moments. Spin–orbit coupling is left out, and the functional describes the f moments of U badly, so what follows may be far from the truth.", "The chief couplings in meV, each with the first atom's number of such neighbours and how their spins lie: U–U −1.70 (2 at 3.96 Å, opposed), −0.03 (2 at 5.71 Å, parallel), 0.00 (2 at 5.71 Å, parallel), 0.00 (4 at 5.73 Å, opposed), −0.19 (2 at 6.88 Å, opposed), +0.02 (2 at 7.91 Å, parallel), 0.00 (2 at 7.91 Å, parallel).", "All of one atom's couplings add up to: U +3.77 meV. In such a sum each counts as positive where it favours this order. In the model, parallel spins lie 3.8 meV per spin above this order, with the structure held.", "Cooled in UppASD, the model ends in another collinear order, 0.04 meV per spin below this order. That gain is 2.3% of the cooled state's energy. In that state the U–U pairs at 5.71 Å that are parallel in this order have a mean cosine of −1.00, and the U–U pairs at 5.73 Å that are opposed in this order have a mean cosine of +1.00.", "In a classical Monte Carlo (UppASD) the cooled state orders at 5.7 K, against 15 K in mean field. That state isn't the collinear order that was calculated. In one direction its order has next to no stiffness, since its layers or chains are hardly coupled or since couplings cancel, and a lone layer or chain of such spins never quite orders. So the Monte Carlo's figure is only an estimate: the temperature at which the order spreads across the finite sample that was simulated, or across one of its layers. Whether and where the real crystal orders would depend on its anisotropy and on quantum fluctuations, which are left out. The Curie–Weiss temperature is −15 K for these classical spins."]}, "run_times": {"this_property": ["r²SCAN+U single point, 15 runs (spin-polarised): from 13 s (16 atoms, 45 k-points) to 61 s (32 atoms, 24 k-points) on 16 vCPUs (Intel Xeon), summing to 9.2 min.", "r²SCAN+U single point (16 atoms, 45 k-points, spin-polarised): 40 s on 4 vCPUs (Intel Xeon).", "UppASD, classical Heisenberg Monte Carlo temperature scan with the model's ground state (2 spins and 16 couplings per cell, supercells of some thousands of spins): 39 s on 16 vCPUs (AMD EPYC).", "Together these used 2.7 vCPU-hours."]}}